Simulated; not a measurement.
{"formula": "HfWZn4", "space_group": "F-43m", "property": "plasma frequency and Fermi velocity", "method": {"name": "r²SCAN", "program": "The DFT code and BoltzTraP2 26.3.1", "known_error": "In our tests on 28 metals, its plasma frequencies missed the measured ones by 13% in the median and were mostly too high, most of all in the magnets Fe and FeSn, at 1.7 and 2.6 times the measured."}, "notes": ["BoltzTraP2 interpolated the bands from 84 irreducible k-points. The sums over the Fermi surface are at 300 K, without spin–orbit coupling. The plasma frequency is Drude's, unscreened. All electrons are taken to have one mean free path λ, which isn't calculated. Correlations that make electrons heavier are left out."], "structure": {"cell": {"a": 7.06}, "sites": [["Hf", "4a", 0, 0, 0], ["W", "4c", 0.25, 0.25, 0.25], ["Zn", "16e", 0.6244, 0.6244, 0.6244]], "relaxed_in": "r²SCAN", "starting_structure": "a calculated one from the Alexandria database"}, "values": {"plasma_frequency_eV": 2.7, "rms_fermi_velocity_1e5_m_per_s": 3.01, "resistivity_times_mean_free_path_1e-16_ohm_m2": 22.0}, "ground_state": {"method": "r²SCAN", "program": "dft", "energy_above_hull_meV_per_atom": 60, "magnetic_order": "none"}, "notes_on_the_results": {"notes": ["On their own k-mesh, these sums have 0.45 states per eV and atom at the Fermi level."]}, "run_times": {"this_property": ["r²SCAN single point with band energies, 3 runs (6 atoms, 8×8×8 k-mesh): from 9 s (bands at 45 k-points) to 27 s (bands at 320 k-points) on 4 vCPUs (AMD EPYC), summing to 47 s.", "BoltzTraP2, band interpolation and Boltzmann transport, 2 runs (6 atoms, 4 bands): 4 s (45 irreducible k-points) and 4 s (84 irreducible k-points) on 4 vCPUs (AMD EPYC).", "Together these used 3.7 vCPU-minutes."]}}